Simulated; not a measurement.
{"material": "amorphous SiO₂/largely crystalline HfO₂ with an oxide layer of 75% Ba and 25% Sc", "family": "dipole layers between amorphous silica and largely crystalline hafnia", "design": {"dopant": "Ba", "codopant": "Sc", "share": 25}, "added_cations_1e14_per_cm2": {"Ba": 5.44, "Sc": 1.81}, "method": "Learned potentials made this structure. NEP89 quenched the two films, and PET-MAD relaxed them, and then, with every mass set to 25 u, melted the middle of the stack at 5000 K, held it at 3200 K for 4.5 ps, cooled it to 1400 K in 9 ps and then to 100 K, and relaxed it. r²SCAN at 500 eV (PAW, Γ point, dipole correction) then relaxed it for up to 12 steps, towards 0.12 eV/Å. Atoms tagged 0 stayed where the potentials put them, and those tagged 2 moved as one body. The undoped stacks' and crystalline oxides' values were calculated beforehand in the DFT code, with the same PAW files. A threshold shift is the vacuum step of a blank, which is the same stack with a layer of HfO₂, less this stack's.", "check_against_measurements": "This method missed its check: for six elements, differences between mean shifts were 0.32 V off, where 0.25 was allowed and predicting no change gives 0.44. That supports a large change's direction, and not its size. The other quantities are unchecked. No measured shift was compared for Ba. Measured with Sc alone, in other stacks: −0.05 V for a whole film of its oxide, with fixed charge taken out (Adachi et al., ECS Transactions 11(4), 157, 2007).", "limits": "There is no silicon channel, gate metal or fixed charge, and the layer was put at the interface by hand. The potentials have no explicit long-range electrostatics. PET-MAD's energies favour large dipoles more than r²SCAN's do, so it probably exaggerates differences between layers. The slab's free faces can set its gap. The melt's height is fixed by an assumed volume for each oxide, which the added thickness mostly repeats.", "note": "This is one small glass. Its step scatters from glass to glass by 0.6 to 1.2 V, depending on the layer, so only the mean of many is a prediction. A state's shares are as the DFT code divides it among the atoms, and another division would give other shares.", "zero_of_the_shifts": "The blank only adds HfO₂ to HfO₂, which should shift nothing, yet its vacuum step lies 0.26 ± 0.05 V from that of the stack with no layer, for an unknown cause. So the zero of these shifts is unsure by about that much, and those from the blank were mostly more negative than the measured ones.", "threshold_shift_of_all_cells_V": {"mean": -1.13, "standard_error": 0.088, "cells": 126, "mean_from_the_stack_with_no_layer": -0.873}, "r2SCAN": {"vacuum_step_hafnia_less_silica_eV": -0.67, "slab_gap_eV": 4.112, "highest_filled_state_shares": {"O": 0.94, "Si": 0.0, "Hf": 0.05, "Ba": 0.01, "Sc": 0.0}, "lowest_empty_state_shares": {"O": 0.64, "Si": 0.16, "Hf": 0.03, "Ba": 0.16, "Sc": 0.01}, "threshold_shift_V": -1.155, "largest_force_left_eV_per_angstrom": 0.107, "dopants": {"Ba": {"effective_coordination_number": 5.49, "oxygen_bond_angstrom": 2.69, "share_of_its_oxygens_on_Si": 0.31, "share_of_its_oxygens_on_Hf": 0.69}, "Sc": {"effective_coordination_number": 5.0, "oxygen_bond_angstrom": 2.038, "share_of_its_oxygens_on_Si": 0.36, "share_of_its_oxygens_on_Hf": 0.64}}, "Si_O_Si_bridges": 45, "oxygens_on_one_Si": 6, "O_O_bonds": 0}, "structure_from_the_learned_potentials": {"cell_angstrom": [10.5, 10.5, 29.0], "elements": "O Si O O O O O O Si Si O O O Si O O O Si O O Si O O O Si Si O Si Si Si Si O O O O O O Si Si O Si O Si O O O O O Si Si O O O Si O O O Si O O Si O Si O O Si Si O O O O O Hf O O O Hf O O O O O O O O O Hf O Hf O O O O O O O Hf O O O O O Hf O Hf O O O Hf O Hf Hf Hf O O O Hf O Hf Hf O O O Hf Hf O Hf O Hf O O Hf O O O Hf O Hf Hf Hf O Hf O O O Ba Ba Sc O Ba O O O O Ba Sc Ba O Ba O O", "tags": "11000011000111110101000110110001100010001001010111000100100101010110100021211122221122221212212211122111121222221212111121122122212211111212211111111111111111111", "positions_angstrom": [[0.149, 3.806, 11.942], [0.91, 0.931, 9.126], [7.84, 9.416, 5.537], [8.157, 5.403, 7.326], [1.144, 0.239, 5.784], [3.814, 4.537, 5.524], [6.774, 9.012, 10.394], [6.528, 1.015, 9.685], [5.002, 1.686, 6.059], [2.759, 5.348, 6.487], [5.724, 2.92, 5.314], [1.821, 10.308, 9.911], [4.405, 9.991, 9.798], [3.083, 9.498, 10.605], [3.139, 5.038, 10.946], [4.578, 6.582, 12.48], [7.448, 3.324, 8.835], [9.516, 4.934, 11.388], [1.737, 1.59, 7.906], [3.126, 7.839, 10.572], [8.158, 5.497, 5.699], [0.932, 2.723, 5.586], [3.029, 6.828, 5.906], [9.349, 4.877, 9.742], [10.021, 8.114, 11.537], [9.995, 9.21, 8.589], [10.0, 8.392, 9.956], [1.07, 2.473, 11.635], [6.322, 9.556, 6.103], [4.019, 7.942, 6.521], [8.679, 4.283, 8.377], [5.159, 6.002, 9.932], [9.989, 6.489, 11.784], [1.177, 5.092, 6.386], [6.14, 9.698, 7.721], [0.122, 8.522, 5.541], [1.425, 9.941, 14.562], [4.744, 5.787, 8.383], [5.435, 4.437, 5.768], [9.903, 0.354, 8.639], [3.943, 6.48, 11.043], [5.652, 0.36, 5.443], [0.051, 3.935, 6.164], [5.059, 3.691, 12.417], [9.838, 3.474, 7.558], [4.884, 3.1, 9.913], [8.956, 8.503, 7.577], [0.81, 1.133, 12.61], [1.528, 10.114, 12.975], [6.059, 2.431, 8.977], [4.578, 7.365, 7.958], [5.369, 8.294, 5.689], [9.338, 4.465, 5.21], [7.174, 8.861, 12.032], [8.583, 6.984, 5.299], [2.973, 9.179, 6.43], [0.534, 2.09, 10.163], [1.333, 9.26, 6.388], [5.412, 1.902, 7.605], [2.693, 2.659, 11.624], [9.041, 8.372, 5.955], [6.568, 10.027, 12.934], [1.845, 1.586, 6.286], [8.823, 9.034, 12.122], [5.596, 4.886, 7.33], [3.956, 3.636, 11.227], [5.972, 9.975, 9.352], [3.397, 1.702, 5.877], [0.777, 8.772, 12.325], [3.217, 5.222, 8.07], [0.969, 8.95, 7.944], [6.674, 5.241, 5.069], [6.484, 7.846, 23.504], [10.17, 4.802, 15.119], [10.44, 6.107, 23.878], [6.753, 7.873, 18.025], [0.215, 0.615, 19.789], [1.682, 1.353, 18.812], [2.382, 9.603, 23.925], [5.187, 9.595, 23.874], [2.7, 4.348, 22.101], [10.481, 4.359, 21.914], [4.172, 9.623, 20.207], [4.076, 6.047, 20.283], [2.383, 6.098, 23.919], [7.956, 0.849, 22.113], [6.482, 0.846, 23.501], [7.628, 9.6, 23.931], [0.136, 4.611, 19.858], [10.487, 0.85, 21.918], [8.194, 6.325, 16.244], [10.432, 2.611, 23.868], [2.706, 0.848, 22.11], [9.42, 7.841, 18.209], [5.237, 7.84, 21.916], [7.959, 7.853, 22.12], [8.052, 9.566, 18.21], [4.303, 4.432, 18.14], [6.606, 9.611, 19.768], [5.23, 4.345, 21.908], [2.376, 2.602, 23.92], [7.586, 2.609, 14.716], [8.272, 2.443, 18.368], [4.408, 1.137, 17.996], [5.471, 4.312, 19.828], [10.489, 7.864, 21.925], [6.712, 2.703, 19.816], [7.953, 4.354, 22.108], [3.821, 6.097, 22.391], [7.624, 2.6, 23.919], [9.071, 6.103, 22.404], [1.233, 4.352, 23.498], [2.921, 5.96, 18.485], [5.236, 0.842, 21.913], [9.267, 9.554, 20.296], [5.186, 6.091, 23.87], [5.351, 7.937, 19.672], [9.538, 2.848, 16.732], [0.031, 7.894, 19.868], [0.775, 4.145, 16.682], [5.181, 2.598, 23.867], [1.681, 4.093, 18.73], [2.353, 2.981, 16.384], [1.238, 7.853, 23.508], [1.233, 0.852, 23.502], [7.305, 4.104, 17.489], [3.822, 9.599, 22.396], [7.628, 6.096, 23.929], [9.066, 2.603, 22.394], [6.579, 5.97, 19.656], [10.438, 9.611, 23.889], [3.817, 2.599, 22.39], [9.602, 2.674, 20.043], [9.768, 4.938, 18.114], [1.232, 9.367, 19.433], [8.228, 4.3, 15.589], [1.355, 6.356, 19.774], [6.478, 4.347, 23.496], [5.493, 0.842, 19.663], [9.075, 9.603, 22.408], [2.707, 7.851, 22.113], [8.061, 6.211, 18.242], [4.103, 2.62, 20.257], [9.251, 6.129, 20.293], [8.094, 4.573, 12.055], [10.383, 7.398, 15.454], [4.929, 3.286, 15.551], [3.078, 2.617, 18.39], [1.737, 5.991, 16.806], [6.403, 7.936, 15.259], [8.273, 9.416, 16.217], [7.032, 0.913, 18.047], [2.965, 10.021, 12.163], [7.039, 7.38, 12.659], [9.528, 0.819, 15.198], [6.319, 5.504, 12.722], [2.721, 9.851, 17.46], [9.519, 0.627, 18.206], [7.156, 1.955, 12.286], [6.488, 5.139, 14.631], [3.979, 7.639, 18.151]]}, "structure_after_r2SCAN": {"cell_angstrom": [10.5, 10.5, 29.0], "elements": "O Si O O O O O O Si Si O O O Si O O O Si O O Si O O O Si Si O Si Si Si Si O O O O O O Si Si O Si O Si O O O O O Si Si O O O Si O O O Si O O Si O Si O O Si Si O O O O O Hf O O O Hf O O O O O O O O O Hf O Hf O O O O O O O Hf O O O O O Hf O Hf O O O Hf O Hf Hf Hf O O O Hf O Hf Hf O O O Hf Hf O Hf O Hf O O Hf O O O Hf O Hf Hf Hf O Hf O O O Ba Ba Sc O Ba O O O O Ba Sc Ba O Ba O O", "tags": "11000011000111110101000110110001100010001001010111000100100101010110100021211122221122221212212211122111121222221212111121122122212211111212211111111111111111111", "positions_angstrom": [[0.185, 3.884, 11.88], [0.888, 0.957, 9.116], [7.84, 9.416, 5.537], [8.157, 5.403, 7.326], [1.144, 0.239, 5.784], [3.814, 4.537, 5.524], [6.876, 9.056, 10.25], [6.491, 1.057, 9.679], [5.002, 1.686, 6.059], [2.759, 5.348, 6.487], [5.724, 2.92, 5.314], [1.81, 10.353, 9.898], [4.413, 9.988, 9.75], [3.081, 9.535, 10.55], [3.088, 5.109, 10.893], [4.509, 6.71, 12.429], [7.448, 3.324, 8.835], [9.546, 5.013, 11.365], [1.737, 1.59, 7.906], [3.055, 7.885, 10.491], [8.158, 5.497, 5.699], [0.932, 2.723, 5.586], [3.029, 6.828, 5.906], [9.355, 4.912, 9.719], [10.045, 8.18, 11.522], [9.995, 9.21, 8.589], [10.016, 8.403, 9.944], [1.078, 2.555, 11.545], [6.322, 9.556, 6.103], [4.019, 7.942, 6.521], [8.679, 4.283, 8.377], [5.143, 6.032, 9.936], [10.028, 6.561, 11.755], [1.177, 5.092, 6.386], [6.14, 9.698, 7.721], [0.122, 8.522, 5.541], [1.533, 10.112, 14.472], [4.744, 5.787, 8.383], [5.435, 4.437, 5.768], [9.903, 0.354, 8.639], [3.879, 6.551, 11.001], [5.652, 0.36, 5.443], [0.051, 3.935, 6.164], [5.04, 3.788, 12.302], [9.838, 3.474, 7.558], [4.861, 3.191, 9.82], [8.956, 8.503, 7.577], [0.848, 1.212, 12.507], [1.578, 10.218, 12.888], [6.046, 2.463, 8.958], [4.578, 7.365, 7.958], [5.369, 8.294, 5.689], [9.338, 4.465, 5.21], [7.21, 8.953, 11.886], [8.583, 6.984, 5.299], [2.973, 9.179, 6.43], [0.488, 2.15, 10.101], [1.333, 9.26, 6.388], [5.412, 1.902, 7.605], [2.698, 2.701, 11.471], [9.041, 8.372, 5.955], [6.519, 10.109, 12.723], [1.845, 1.586, 6.286], [8.853, 9.122, 12.084], [5.596, 4.886, 7.33], [3.933, 3.716, 11.13], [5.977, 10.018, 9.318], [3.397, 1.702, 5.877], [0.795, 8.863, 12.306], [3.217, 5.222, 8.07], [0.969, 8.95, 7.944], [6.674, 5.241, 5.069], [6.535, 8.258, 22.946], [10.157, 5.158, 14.618], [10.491, 6.519, 23.319], [6.815, 8.234, 17.58], [0.26, 1.008, 19.249], [1.722, 1.75, 18.29], [2.433, 10.015, 23.366], [5.238, 10.007, 23.315], [2.752, 4.76, 21.542], [10.532, 4.771, 21.356], [4.195, 10.025, 19.632], [4.12, 6.446, 19.72], [2.434, 6.509, 23.36], [8.008, 1.261, 21.555], [6.534, 1.258, 22.942], [7.68, 10.012, 23.372], [0.214, 5.034, 19.3], [10.539, 1.262, 21.359], [8.166, 6.668, 15.785], [10.484, 3.022, 23.31], [2.758, 1.26, 21.551], [9.476, 8.241, 17.668], [5.289, 8.252, 21.357], [8.01, 8.265, 21.561], [8.081, 9.937, 17.74], [4.37, 4.813, 17.583], [6.634, 9.999, 19.277], [5.281, 4.757, 21.349], [2.428, 3.014, 23.361], [7.595, 2.864, 14.483], [8.294, 2.812, 17.935], [4.474, 1.567, 17.424], [5.544, 4.7, 19.274], [10.54, 8.276, 21.366], [6.754, 3.064, 19.367], [8.004, 4.766, 21.549], [3.872, 6.509, 21.832], [7.675, 3.011, 23.361], [9.122, 6.515, 21.845], [1.284, 4.764, 22.939], [2.996, 6.337, 17.922], [5.287, 1.254, 21.354], [9.312, 9.947, 19.743], [5.237, 6.503, 23.311], [5.39, 8.313, 19.152], [9.584, 3.28, 16.335], [0.096, 8.294, 19.318], [0.826, 4.552, 16.142], [5.233, 3.01, 23.308], [1.755, 4.491, 18.198], [2.342, 3.313, 15.85], [1.29, 8.265, 22.949], [1.285, 1.264, 22.944], [7.382, 4.528, 17.171], [3.874, 10.01, 21.838], [7.68, 6.508, 23.37], [9.118, 3.015, 21.836], [6.631, 6.37, 19.218], [10.49, 10.023, 23.33], [3.868, 3.011, 21.831], [9.66, 3.079, 19.514], [9.892, 5.43, 17.556], [1.276, 9.774, 18.89], [8.259, 4.648, 15.202], [1.423, 6.772, 19.202], [6.53, 4.759, 22.937], [5.526, 1.234, 19.134], [9.126, 10.015, 21.85], [2.758, 8.263, 21.554], [8.11, 6.585, 17.793], [4.144, 3.028, 19.701], [9.309, 6.536, 19.743], [8.125, 4.668, 12.023], [10.34, 7.775, 15.072], [4.965, 3.425, 15.201], [3.109, 3.005, 17.869], [1.82, 6.365, 16.255], [6.24, 8.192, 14.976], [8.222, 9.786, 15.757], [7.067, 1.292, 17.578], [3.016, 10.076, 12.101], [7.037, 7.464, 12.434], [9.632, 1.159, 14.956], [6.287, 5.627, 12.508], [2.814, 10.211, 16.968], [9.558, 1.002, 17.666], [7.178, 2.054, 12.201], [6.423, 5.36, 14.385], [4.087, 7.996, 17.557]]}, "run_times": ["melt and quench of 2 cells with the learned potential PET-MAD, 64 runs (161 atoms): 2,143 to 4,355 s each on 4 vCPUs (AMD EPYC, Intel Xeon).", "r²SCAN relaxation, 127 runs (161 atoms): 105 to 1,159 s each on 16 vCPUs (AMD EPYC, Intel Xeon).", "HSE06 single point, 4 runs (161 atoms): 403 to 1,160 s each on 16 vCPUs (AMD EPYC, Intel Xeon)."]}